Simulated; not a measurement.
{"formula": "C18H17F3N2", "space_group": "P-1", "property": "Bader charges", "method": {"name": "r²SCAN+rVV10, with Bader's analysis of the density", "program": "our DFT code", "known_error": "In our tests on over 100 crystals, our DFT code's and VASP's mean charges of an element differed by 0.01 e in the median, and by about 0.3 e at most, in perchlorates, where our DFT code's match a calculation with all the electrons."}, "notes": ["Sites are numbered by element in the order of the structure's list, and are given only where an element's atoms differ by 0.05 e or more.", "A Bader charge is not an oxidation state: in a salt it's usually smaller, and in an alloy it also counts how the atoms share the space.", "Our own script averages the atoms' charges, and gives any maximum of the density on a bond between two like atoms of a non-metal or metalloid to those atoms.", "The remaining notes are on the crystal's structure and ground state.", "In a crystal of molecules, the gap in r²SCAN+rVV10 was typically 35 to 45% narrower than by G₀W₀ in our tests."], "structure": {"cell": {"a": 8.657, "b": 9.314, "c": 11.24, "alpha": 84.14, "beta": 68.68, "gamma": 64.87}, "sites": [["C", "2i", 0.0245, 0.2796, 0.4175], ["C", "2i", 0.0592, 0.4587, 0.2492], ["C", "2i", 0.0313, 0.6314, 0.6782], ["C", "2i", 0.0393, 0.1625, 0.9238], ["C", "2i", 0.0445, 0.0721, 0.7178], ["C", "2i", 0.1139, 0.142, 0.0183], ["C", "2i", 0.1291, 0.0554, 0.8174], ["C", "2i", 0.1691, 0.282, 0.4429], ["C", "2i", 0.2036, 0.4616, 0.2747], ["C", "2i", 0.2574, 0.3746, 0.3717], ["C", "2i", 0.2327, 0.1863, 0.5461], ["C", "2i", 0.2788, 0.014, 0.0074], ["C", "2i", 0.296, 0.9285, 0.8061], ["C", "2i", 0.3584, 0.9061, 0.4037], ["C", "2i", 0.3706, 0.9071, 0.9005], ["C", "2i", 0.3679, 0.4287, 0.8575], ["C", "2i", 0.4331, 0.7567, 0.3351], ["C", "2i", 0.441, 0.2775, 0.7839], ["H", "2i", -0.0185, 0.475, 0.8273], ["H", "2i", -0.0007, 0.9779, 0.7225], ["H", "2i", 0.0441, 0.7934, 0.5289], ["H", "2i", 0.0753, 0.814, 0.2651], ["H", "2i", 0.043, 0.2265, 0.1004], ["H", "2i", 0.0913, 0.7392, 0.0659], ["H", "2i", 0.1447, 0.6342, 0.6964], ["H", "2i", 0.1846, 0.2637, 0.6307], ["H", "2i", 0.2767, 0.5295, 0.2172], ["H", "2i", 0.3363, -0.0024, 0.0816], ["H", "2i", 0.3697, 0.3774, 0.3917], ["H", "2i", 0.3663, 0.8444, 0.7235], ["H", "2i", 0.3824, 0.134, 0.5123], ["H", "2i", 0.3842, 0.669, 0.3843], ["H", "2i", 0.4032, 0.9971, 0.3563], ["H", "2i", 0.39, 0.1923, 0.8351], ["H", "2i", 0.4994, 0.8069, 0.891], ["N", "2i", 0.1703, 0.0613, 0.5878], ["N", "2i", 0.2398, 0.9269, 0.5198], ["F", "2i", 0.1847, 0.4861, 0.9199], ["F", "2i", 0.3998, 0.5453, 0.785], ["F", "2i", 0.4389, 0.4143, 0.9502]], "relaxed_in": "r²SCAN+rVV10", "starting_structure": "a measured one from the Crystallography Open Database"}, "values": {"mean_charges_e": {"C": 0.14, "H": 0.06, "N": -0.73, "F": -0.68}, "charges_of_unlike_sites_e": {"C1": -0.05, "C2": -0.05, "C3": -0.05, "C4": -0.03, "C5": 0.38, "C6": -0.04, "C7": -0.03, "C8": -0.03, "C9": -0.04, "C10": -0.04, "C11": 0.34, "C12": -0.05, "C13": -0.05, "C14": 0.57, "C15": -0.05, "C16": 1.77, "C17": -0.02, "C18": -0.04, "H1": 0.07, "H2": 0.07, "H3": 0.08, "H4": 0.04, "H5": 0.06, "H6": 0.05, "H7": 0.05, "H8": 0.07, "H9": 0.05, "H10": 0.05, "H11": 0.04, "H12": 0.05, "H13": 0.04, "H14": 0.07, "H15": 0.06, "H16": 0.1, "H17": 0.07}, "mean_basin_volumes_Å3": {"C": 10.4, "H": 6.6, "N": 11.9, "F": 15.3}}, "ground_state": {"method": "r²SCAN+rVV10", "program": "our DFT code", "energy_above_hull_meV_per_atom": 277, "magnetic_order": "none"}, "notes_on_the_results": {"notes": ["The basins leave out 3% of the cell, where the density is under 0.001 electrons per bohr³.", "The remaining notes are on the crystal's structure and ground state.", "Its volume ends 9% smaller than in the measured structure from which it began. The calculation leaves out thermal and zero-point expansion."]}, "run_times": {"this_property": ["Our DFT code, r²SCAN+rVV10 single point with Bader charges (80 atoms, 60 k-points): 46 s on 16 vCPUs (AMD EPYC)."]}}